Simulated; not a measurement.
{"formula": "Rb2NbSBr5", "space_group": "I4mm", "property": "refractive index and optical absorption", "method": {"name": "r²SCAN+rVV10 by independent particles, moved to HSE06's gap, without excitons, local fields, phonons or spin–orbit coupling", "program": "dft", "known_error": "In our tests on 54 crystals with direct gaps over 1.2 eV, it missed the refractive index measured below the gap by 3% on average, while Abbe numbers were about a quarter too high, and absorption near the edge was often only half the measured."}, "notes": ["The onsets share the error of HSE06's gap. We have no test on such crystals, and in our tests on other compounds of early transition metals HSE06 was usually wider than the measured gap, mostly an edge of absorption, by 0.4 to 1.0 eV.", "The remaining notes are on the crystal's structure and ground state.", "The gap of a halide in r²SCAN+rVV10 is typically 25 to 35% too narrow, by our tests."], "caution": "Some of these results are doubtful; see the notes after them.", "structure": {"cell": {"a": 7.296, "c": 10.536}, "sites": [["Rb", "4b", 0, 0.5, 0], ["Nb", "2a", 0, 0, 0.2231], ["S", "2a", 0, 0, 0.0156], ["Br", "2a", 0, 0, 0.4885], ["Br", "8c", 0.2474, 0.2474, 0.2516]], "relaxed_in": "r²SCAN+rVV10", "starting_structure": "a calculated one from the Alexandria database"}, "values": {"refractive_index_at_long_wavelengths": 2.09, "electronic_permittivity": 4.39, "refractive_index_at_589_nm": 2.26, "refractive_index_at_589_nm_by_polarisation": {"across c": 2.24, "along c": 2.31}, "birefringence_at_long_wavelengths": 0.086, "birefringence_at_589_nm": 0.075, "abbe_number": null, "onset_of_direct_absorption_at_1_per_μm_eV": 2.68, "onset_above_band_gap_eV": 0.5, "onset_of_direct_absorption_at_10_per_μm_eV": 3.14, "direct_absorption_at_589_nm_per_μm": 0, "efficiency_of_an_ideal_solar_cell_0.5_μm_thick_by_direct_absorption_percent": 8.6}, "ground_state": {"method": "r²SCAN+rVV10", "program": "dft", "energy_above_hull_meV_per_atom": 0, "magnetic_order": "none"}, "notes_on_the_results": {"notes": ["Every transition is moved up by 0.75 eV, which makes the least direct gap 2.20 eV, as in HSE06. That is also its band gap, to within 0.02 eV.", "The transition across r²SCAN+rVV10's least direct gap, at Γ, is weak: its Kane energy 2|p|²/m is 0.02 eV, as a mean over polarisations (0.03 across c and 0.00 along c). That is summed over the 2 transitions within about 0.03 eV of the lowest. The first transition at that point whose mean Kane energy is 1 eV or more lies 1.09 eV higher.", "Direct absorption that is under 1 per μm, but can still matter in a thick piece, begins at the least direct gap of 2.20 eV.", "Some polarisation reaches 1 per μm at 2.65 eV, and at 2.97 eV all of them do, a spread of 0.32 eV. By axis, it is first reached at 2.65 eV across c and 2.97 eV along c.", "Up to 9 eV, the mean ε₂, smoothed by 0.1 eV, has peaks of 5.8 at 3.4 eV, 5.0 at 3.9 eV and 4.6 at 6.0 eV.", "The mean index rises by 0.1919 from 656 to 486 nm, for an Abbe number of 6.6, which doesn't count, since the crystal absorbs at or near those wavelengths.", "Sunlight (AM1.5G) offers 11.0 mA/cm² above the band gap of 2.18 eV, of which a film 500 nm thick on a mirror, with no reflection at its front, absorbs 5.0. With only the radiative loss of a perfect absorber with that gap, a film's efficiency would be 8.6%.", "Spin–orbit coupling, which is left out, narrows the band gap by 0.09 eV, and may move the onsets by as much."]}, "run_times": {"this_property": ["HSE06 single point with band energies (9 atoms, 75 k-points, bands at 5 k-points): 18 s on 16 vCPUs (AMD EPYC).", "r²SCAN+rVV10 single point with independent-particle optics (9 atoms, 75 k-points, 91 bands, k·p interpolation between the k-points): 35 s on 4 vCPUs (AMD EPYC).", "r²SCAN+rVV10 single point with independent-particle optics (9 atoms, 75 k-points, 1 k-point for the optics, 20 empty bands): 47 s on 4 vCPUs (Intel Xeon).", "Together these used 10 vCPU-minutes."]}}